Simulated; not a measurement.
{"property": "core-level binding energies and their shifts (XPS)", "surface": "α-cristobalite SiO₂(101) with 4.9 single silanols per nm²", "species": "In(NMe2)3 (tris(dimethylamido)indium), after a reaction on the surface. It has become C6H20InN3 (with H2 from the slab, bonded to the surface's O). Within the slab 2 O–H bonds opened.", "structure_from": "r²SCAN+rVV10 in our DFT code relaxed it, after a search with a learned potential. That search was for the whole adsorbate and met this product on the way, so other products may lie lower, and the barrier to it wasn't calculated. In that functional it lies at -3.84 eV from the clean slab and the free adsorbate.", "series": ["Core levels of the products of the adsorption of compounds of In on α-cristobalite SiO₂(101) with 4.9 single silanols per nm², changing the ligands", "Core levels of the products of the adsorption of the compounds M(NMe2)3 on α-cristobalite SiO₂(101) with 4.9 single silanols per nm², changing the central atom M", "Core levels of the products of the adsorption of In(NMe2)3 on hydroxylated crystalline oxides, changing the oxide", "Core levels of the products of the adsorption of In(NMe2)3 on the metals, nitrides and oxides that meet in selective deposition, changing the surface"], "slab": "The slab was cut from the bulk crystal, with two sheets of tetrahedra. Its lowest layers are held at the bulk's places, and their cut bonds are capped with H. Its top was annealed with the learned potential PET-MAD-S 1.6, and r²SCAN+rVV10 then chose among several forms. Here its cell has 64 O, 32 Si, 34 H, In, 6 C and 3 N in all, on 1.63 nm², which makes 0.61 of the added species per nm².", "definition": "A binding energy is the energy that takes one electron out of that atom's core shell, with the other electrons relaxed and the nuclei held, as in the main line of an X-ray photoelectron spectrum (XPS). It counts from the clean face's vacuum level, with the substrate's own lines held where they are on the clean face, as spectra are aligned in practice. A measured spectrum counts from the sample's Fermi level, and so lies several eV lower, so it's the distances between the lines here, the substrate's included, that compare with one. A shift is this line less the other, so that a positive one is a higher binding energy. Its initial-state part is the change in the depth of the shell's Kohn–Sham level without a hole, and its final-state part is the rest, which is negative where the hole is better screened. Satellites, multiplets and vibrations are left out.", "method": "Plane-wave PAW DFT in VASP 6.6.1, in r²SCAN, HSE06 and PBEsol, all on that one structure, with a cutoff of 450 eV, real-space projectors, Gaussian smearing of 0.05 eV, the Γ point, and the Coulomb kernel cut off across the vacuum. The PAW files are O, Si_GW, H, In_d, C and N_GW. Each energy is the difference of two self-consistent total energies, with and without the hole (ΔSCF). The hole is spherical and has no spin, and the rest of the core is frozen. The runs have no spin. The electron leaves the slab. Our own classical correction turns the thin slab, with a hole in every cell, into a thick solid with one hole. It treats the hole as a charge in a layered dielectric (after Komsa and Pasquarello, Phys. Rev. Lett. 110, 095505, 2013), whose permittivity is the slab's own answer to a field in r²SCAN. With a hole the bands' fillings are held, with few or no empty bands, so VASP's warnings of too few bands and of their order are expected. The energy is minimised until a step gains under 3 meV, or for at most 16 steps (twice, if those still gain over 30), in PBEsol from the ground state's orbitals, and then in each other functional from the last one's. That aims at the state which grows out of the ground state, though where the hole pulls an empty level down, electrons can drift into it. Charges are Bader's, from critic2, and count the hole's own. They're only a rough guide to a shift, since a hole makes its atom's basin swell, and the border between two atoms of one element moves easily. So a species' gain of Bader electrons overstates what the hole draws from the slab, most of all where its atom is bonded to the surface. A bond here is a distance within about 0.4 Å of the sum of two covalent radii.", "scale": "The calculation gives only differences, so each functional is made to match one measured line of each element, which no shift depends on: In 3d5/2 at 443.9 eV from the Fermi level in indium (as given by the X-Ray Data Booklet), with HSE06 made to match r²SCAN on InMe3 gas instead; N 1s at 405.52 eV in NH3 gas (as given by Jana and Herbert, 2023); C 1s at 290.84 eV in CH4 gas (as given by Wang and Chong, 2025); O 1s at 539.9 eV in H2O gas (as given by Ozaki et al., 2016); Si 2p3/2 at 107.1 eV in SiH4 gas (our estimate from the 107.3 eV that Ozaki et al., 2016 give for Si 2p, which we take for the doublet's centre). ", "known_errors": "Our lab check was on OH, water and small molecules on oxides, half of them on TiO₂. r²SCAN missed 14 measured shifts between two lines of one element in one sample by 0.30 eV on average, or 11% of their mean size (HSE06 by 0.31 eV and PBEsol by 0.29 eV), and by 1.1 at most, and had the right sign in 14 of the 14 of 0.2 eV or more. It missed 4 distances between lines of unlike elements by 0.34 eV on average, or 0.16% (HSE06 by 0.26 eV and PBEsol by 0.53 eV), and by 0.5 at most. That met our own marks. It had no case like this one, with such a species on this sort of substrate, so these values' errors may be larger. The scale of In is set in a metallic crystal, and carries over to other materials less well. On such scales r²SCAN's binding energies of gases were off from measurements by -0.1 to +0.1 eV for Sn, -1.2 to -0.3 eV for Ti, -1.1 to -0.3 eV for Cr, +0.3 to +0.4 eV for Fe and +0.2 to +0.9 eV for Co (at most 0.3%), and no other element was tested. A distance between such a line and another element's has that error too, and shifts between like compounds should be surer. On the molecules by which we chose the PAW files, r²SCAN's shifts differed on average from those of all-electron PySCF, whose whole core relaxes, by 0.04 eV for In (2%; 3 molecules; 0.08 eV in the final-state part alone), 0.04 eV for N (1%; 8 molecules; 0.02 eV in the final-state part alone), 0.05 eV for C (1%; 10 molecules; 0.03 eV in the final-state part alone), 0.03 eV for O (2%; 8 molecules; 0.05 eV in the final-state part alone) and 0.18 eV for Si (7%; 6 molecules; 0.11 eV in the final-state part alone). In tests on a few insulators and semiconductors, a line moved by 0.03 eV on average and 0.16 at most with the holes twice as far apart, at the same coverage (21 holes, in PBEsol); by 0.03 eV on average and 0.10 at most with a thicker slab (9 holes, in PBEsol); by 0.01 eV on average and 0.08 at most with a finer k-mesh (15 holes, in PBEsol); by 0.03 eV on average and 0.13 at most with a cutoff of 600 eV and exact projectors (9 holes, in r²SCAN). Between our thin slabs of one compound, the distance of the substrate's own lines from each other varies by up to about 0.4 eV (0.7 in SrTiO₃). No shift of a surface species from a free molecule was checked against measurements, and such a one also has the error of the face's vacuum level. The lines are for this coverage, and include the field of the species in the other cells. In three PBEsol tests outside metals, a quarter of the coverage moved a line by 0.14 to 0.37 eV, or 14 to 27% of the species' change to the vacuum level. A line also depends on its structure: bonds 0.02 Å shorter moved one molecule's Hf 4f by 0.22 eV.", "substrate": {"about": "Its own lines are of a hole on one atom near the clean slab's middle, which is only 4 Å under its outermost atoms, moved by their initial-state shifts to the mean of that element's atoms there.", "binding_energy_eV": {"Si 2p3/2": {"r²SCAN": 108.64, "HSE06": 108.69, "PBEsol": 108.4}, "O 1s": {"r²SCAN": 537.97, "HSE06": 537.95, "PBEsol": 537.94}}, "electronic_permittivity_in_the_slab's_middle_in_r²SCAN": 2.2, "change_of_the_vacuum_level_from_the_clean_face's_in_r²SCAN_eV": -1.56}, "lines": [{"line": "In 3d5/2", "atom": "In1", "which_is": "In in C6H20InN3, bonded to 3 N, and to 2 O of the surface", "atoms_like_it_with_itself": 1, "bond_lengths_ang": {"N": [2.15, 2.29, 2.46], "surface O": [2.03, 2.1]}, "height_over_the_clean_face's_outermost_heavy_atom_ang": 1.0, "binding_energy_eV": {"r²SCAN": 450.68, "HSE06": 450.78, "PBEsol": 450.56}, "shifts": [{"from": "free In(NMe2)3's In bonded to 3 N", "eV": {"r²SCAN": 0.58, "HSE06": 0.56, "PBEsol": 0.49}, "initial-state_part_in_r²SCAN_eV": 1.02, "final-state_part_in_r²SCAN_eV": -0.44}], "in_r²SCAN": {"bader_charge_without_and_with_the_hole_e": [1.81, 2.21], "species'_gain_of_bader_electrons_with_the_hole": 0.23, "correction_for_the_hole's_images_already_included_eV": 2.18}}, {"line": "N 1s", "atom": "N2", "which_is": "N in C6H20InN3, bonded to H, 2 C and In", "atoms_like_it_with_itself": 2, "bond_lengths_ang": {"H": [1.02], "C": [1.47, 1.47], "In": [2.29]}, "hydrogen_bonds": ["donated to O, 2.12 Å from the H"], "height_over_the_clean_face's_outermost_heavy_atom_ang": 1.5, "binding_energy_eV": {"r²SCAN": 406.12, "HSE06": 406.23, "PBEsol": 406.15}, "shifts": [{"from": "free In(NMe2)3's N bonded to 2 C and In", "eV": {"r²SCAN": 2.89, "HSE06": 2.95, "PBEsol": 2.73}, "initial-state_part_in_r²SCAN_eV": 2.89, "final-state_part_in_r²SCAN_eV": 0.0}], "in_r²SCAN": {"bader_charge_without_and_with_the_hole_e": [-1.18, -1.21], "species'_gain_of_bader_electrons_with_the_hole": 0.13, "range_of_the_like_atoms'_initial-state_shifts_from_this_one_eV": [0.0, 0.09], "correction_for_the_hole's_images_already_included_eV": 2.23}}, {"line": "C 1s", "atom": "C3", "which_is": "C in C6H20InN3, bonded to 3 H and N", "atoms_like_it_with_itself": 1, "bond_lengths_ang": {"H": [1.09, 1.1, 1.1], "N": [1.47]}, "height_over_the_clean_face's_outermost_heavy_atom_ang": 1.2, "binding_energy_eV": {"r²SCAN": 291.04, "HSE06": 291.07, "PBEsol": 291.0}, "shifts": [{"from": "free In(NMe2)3's C bonded to 3 H and N", "eV": {"r²SCAN": 0.09, "HSE06": 0.1, "PBEsol": 0.05}, "initial-state_part_in_r²SCAN_eV": 0.79, "final-state_part_in_r²SCAN_eV": -0.7}], "in_r²SCAN": {"bader_charge_without_and_with_the_hole_e": [0.29, -0.78], "species'_gain_of_bader_electrons_with_the_hole": 0.1, "correction_for_the_hole's_images_already_included_eV": 2.19}}, {"line": "C 1s", "atom": "C4", "which_is": "C in C6H20InN3, bonded to 3 H and N", "atoms_like_it_with_itself": 5, "bond_lengths_ang": {"H": [1.09, 1.09, 1.09], "N": [1.47]}, "height_over_the_clean_face's_outermost_heavy_atom_ang": 1.5, "binding_energy_eV": {"r²SCAN": 292.08, "HSE06": 292.14, "PBEsol": 292.0}, "shifts": [{"from": "free In(NMe2)3's C bonded to 3 H and N", "eV": {"r²SCAN": 1.13, "HSE06": 1.17, "PBEsol": 1.05}, "initial-state_part_in_r²SCAN_eV": 1.67, "final-state_part_in_r²SCAN_eV": -0.54}], "in_r²SCAN": {"bader_charge_without_and_with_the_hole_e": [0.33, -0.77], "species'_gain_of_bader_electrons_with_the_hole": 0.09, "range_of_the_like_atoms'_initial-state_shifts_from_this_one_eV": [-0.18, 0.54], "correction_for_the_hole's_images_already_included_eV": 2.23}}, {"line": "N 1s", "atom": "N5", "which_is": "N in C6H20InN3, bonded to 2 C and In", "atoms_like_it_with_itself": 1, "bond_lengths_ang": {"C": [1.46, 1.47], "In": [2.15]}, "hydrogen_bonds": ["accepted from O, 1.57 Å from the H"], "height_over_the_clean_face's_outermost_heavy_atom_ang": 1.6, "binding_energy_eV": {"r²SCAN": 404.08, "HSE06": 404.16, "PBEsol": 404.25}, "shifts": [{"from": "free In(NMe2)3's N bonded to 2 C and In", "eV": {"r²SCAN": 0.86, "HSE06": 0.88, "PBEsol": 0.84}, "initial-state_part_in_r²SCAN_eV": 1.39, "final-state_part_in_r²SCAN_eV": -0.53}], "in_r²SCAN": {"bader_charge_without_and_with_the_hole_e": [-1.21, -1.16], "species'_gain_of_bader_electrons_with_the_hole": 0.2, "correction_for_the_hole's_images_already_included_eV": 2.23}}, {"line": "O 1s", "atom": "O6", "which_is": "surface O bonded to Si, and to In of the species", "atoms_like_it_with_itself": 2, "bond_lengths_ang": {"Si": [1.59], "species In": [2.1]}, "height_over_the_clean_face's_outermost_heavy_atom_ang": 0.1, "binding_energy_eV": {"r²SCAN": 536.0, "HSE06": 535.99, "PBEsol": 536.08}, "shifts": [{"from": "the substrate's own line", "eV": {"r²SCAN": -1.97, "HSE06": -1.97, "PBEsol": -1.87}, "initial-state_part_in_r²SCAN_eV": -1.3, "final-state_part_in_r²SCAN_eV": -0.67}], "in_r²SCAN": {"bader_charge_without_and_with_the_hole_e": [-1.5, -0.85], "range_of_the_like_atoms'_initial-state_shifts_from_this_one_eV": [0.0, 0.21], "correction_for_the_hole's_images_already_included_eV": 2.1}}], "agreement_of_the_functionals": {"shifts_whose_sign_they_agree_on": 5, "shifts_whose_sign_they_disagree_on": 0, "other_shifts_within_0.1_eV_of_zero_in_one_or_more": 1, "their_mean_span": "0.10 eV, or 8% of the shifts' mean size"}, "clean_face's_top_atoms'_binding_energies_in_r²SCAN_eV": ["O bonded to H and Si, 0.3 Å deep: 538.52", "O bonded to 2 Si, 1.3 Å deep: 538.13", "O bonded to 2 Si, 1.9 Å deep: 538.04", "O bonded to 2 Si, 2.9 Å deep: 537.98"], "structure": {"about": "In Å, with z along the outward normal. The atoms with lines are numbered, and the rest of the species and the slab's nearest atoms follow.", "cell_ang": [[12.857, 0.0, 0.0], [-2.052, 12.692, 0.0], [0.0, 0.0, 23.0]], "atoms": ["In1 0.00 0.00 0.00", "N2 0.65 -2.13 0.53", "C3 1.27 2.77 0.17", "C4 -0.34 -3.22 0.56", "N5 0.07 2.05 0.63", "O6 1.90 -0.15 -0.90", "H -2.18 0.77 1.48", "H 1.19 -2.24 -0.33", "C -1.67 -0.61 2.88", "N -1.95 -0.22 1.49", "C -3.13 -0.93 0.96", "H -2.52 -0.43 3.54", "H -1.44 -1.67 2.90", "H -0.80 -0.06 3.26", "H -3.37 -0.54 -0.02", "H -3.99 -0.81 1.63", "H -2.90 -1.99 0.86", "C 1.63 -2.24 1.62", "H 0.16 -4.19 0.43", "H -0.86 -3.22 1.51", "H -1.05 -3.08 -0.25", "H 2.09 -3.23 1.63", "H 1.13 -2.08 2.58", "H 2.40 -1.48 1.47", "C -0.17 2.43 2.02", "H 1.15 3.84 0.37", "H 2.19 2.43 0.66", "H 1.40 2.65 -0.90", "H 0.64 2.11 2.70", "H -0.24 3.52 2.09", "H -1.11 2.03 2.40", "H -1.07 2.63 -0.28", "Si 2.22 0.48 -2.32", "O -1.41 -0.48 -1.38", "O 2.36 -3.75 -1.26", "O 0.90 1.34 -2.79", "H 3.28 -3.56 -1.03", "O -1.82 3.01 -0.89", "O 3.49 1.49 -2.30", "O 2.47 -0.64 -3.49", "O -0.74 -2.54 -2.89", "O -1.92 -4.88 -2.31", "O -0.23 4.64 -2.31", "O 2.29 4.79 -3.01", "Si -0.86 -4.10 -3.27", "Si -1.57 -1.14 -2.81", "O -4.47 0.59 -2.89", "O -3.10 -1.59 -3.13", "Si 2.15 -4.35 -2.77", "Si -1.51 3.63 -2.34", "O -5.60 -1.76 -2.31", "H -4.05 2.68 -1.04", "O 0.60 -4.73 -2.99", "Si -4.58 -0.97 -3.29"]}, "run_times": ["the ground state of a slab in VASP, in PBEsol and then r²SCAN and then HSE06, with its answer to a field (140 atoms): 1,155 s on 16 vCPUs (AMD EPYC).", "a core hole of a slab in VASP, in PBEsol and then r²SCAN and then HSE06, 6 runs (140 atoms): 612 to 933 s each on 16 vCPUs (AMD EPYC, Intel Xeon)."]}